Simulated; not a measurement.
{"reaction": "VCl3(OtBu) → VCl3 + OtBu", "what": "Loss of OtBu from (tert-butoxo)trichlorovanadium as a radical, in the gas", "ligands": {"OtBu": "tert-butoxo"}, "about": "Each species is calculated as one uncharged molecule in vacuum, in its lowest form found, whatever its form in a real solid, liquid or vapour. Molecules are chosen to fill series, and some have never been made.", "series": ["Loss of OtBu from MCl3(OtBu) as a radical, in the gas", "Loss of X from VCl3X as a radical, in the gas"], "method": {"program": "The DFT code, in Gaussian basis sets, with all electrons and scalar relativity (X2C).", "structures": "Shapes, conformers and spins were searched with the learned potential OrbMol-v2. The lowest few of each spin were then relaxed in PBE0-D3(BJ), which also gave the harmonic vibrations. That used x2c-TZVPPall on C and H, and the energies' basis on other atoms.", "energies": "Single points on those structures, each with a search for lower electronic states, in x2c-TZVPPall (quadruple zeta from K on) with added diffuse functions, and with no counterpoise correction. Open shells are unrestricted, and so is a singlet where that lowers it. Each species has the spin that is lowest in ωB97M-V, which is the main method. ωB97M(2) is a double hybrid. Its second-order term can fail badly for a partly filled d shell, above all in the first row.", "CCSD(T)": "On restricted Hartree–Fock orbitals, in x2c-TZVPPall, plus MP2's change on going to x2c-QZVPPall with added diffuse functions. Hf to Hg instead have cc-pwCVTZ-PP and cc-pwCVQZ-PP, with core potentials. The valence is correlated, with any shells just under it, and the rest is frozen. It isn't extrapolated to a complete basis. Where CCSD(T)'s reference wasn't Hartree–Fock's lowest determinant, both runs of MP2 kept that reference, by maximum overlap. ", "thermal_terms": "An ideal gas at 1 bar, of rigid rotors with PBE0-D3(BJ)'s unscaled harmonic vibrations. The entropy of modes under about 100 cm⁻¹ is damped by Grimme's formula. Only one conformer counts, so entropies and free energies of floppy molecules are rough. All the methods share these terms, and the spin–orbit shift.", "charges_and_bond_orders": "Intrinsic charges and spin populations come from the DFT code's own form of intrinsic atomic orbitals, and bond orders are Wiberg–Mayer indices in similar orbitals.", "spin_orbit_coupling": "Only degenerate radicals' first-order lowering is counted, from their PBE0 orbitals, or for a free atom from the DFT code's built-in PBE atom."}, "check_against_measurements": "This reaction counts as unchecked, as the check had too few cases like it. On 30 measured transition metals' bond enthalpies (nearly all to F, Cl or methyl, and none of them to Zr or Hf), ωB97M-V is off by a mean of 18 kJ/mol (4.8%), and passes the marks that were set beforehand.", "check_of_the_search": "Of 139 random reactions that were searched again, with 2.5 times the effort and other random starts, 0 of 263 species and 2 of 32 saddles came out over 4 kJ/mol lower. The largest fall in a barrier was 41 kJ/mol (13%). The reaction enthalpies moved by a mean of 0.1 kJ/mol (0.04%). That leaves out 1 whose repeat hadn't ended.", "doubts": ["Some of these results are doubtful; see the notes after them."], "products_less_reactants": {"enthalpy_at_298_K_kJ_per_mol": {"ωB97M-V": 312.3, "PBE0-D3(BJ)": 317.1, "r²SCAN-D4": 351.1, "ωB97M(2)": 361.5, "CCSD(T)": 353.7}, "agreement": "The 5 values agree on its sign. They span 49 kJ/mol, or 16% of ωB97M-V's.", "its_parts_kJ_per_mol": {"ωB97M-V electronic energy": 323.0, "spin–orbit shift": -1.7, "PBE0-D3(BJ) zero-point energy": -10.6, "heating to 298 K": 1.6}, "PBE0-D3(BJ)_entropy_at_298_K_J_per_mol_K": 178, "ωB97M-V_Gibbs_energy_at_1_bar_kJ_per_mol": {"298 K": 259, "500 K": 221, "700 K": 183}, "D3(BJ)_dispersion's_part_of_PBE0's_value_kJ_per_mol": 19.0}, "the_broken_bond_in_PBE0-D3(BJ)": {"ligand": "OtBu", "distances_Å": {"V–O": 1.694}, "bond_order": 1.21, "relaxed_force_constant_N_per_m": 464, "ligand's_intrinsic_charge_e": -0.16, "ligand's_Bader_charge_e": -0.37, "electronic_energy_to_part_the_unrelaxed_fragments_kJ_per_mol": 370, "their_relaxation_afterwards_kJ_per_mol": {"the rest": -34, "the ligand": -8}}, "ceilings_on_the_rate": {"method": "A rough ceiling, as no path was searched: the equilibrium constant, times the rate at which the two products would rejoin if every collision of hard spheres 5 Å across did so, and at most kT/h. A barrier to rejoining, a change of spin or the need to line up makes the real rate lower, perhaps by powers of ten. It's the forward rate alone, in the high-pressure limit, so a small molecule at a reactor's pressure can be far slower, and a surface far faster. The rates aren't checked against measurements, and an error of 10 kJ/mol changes one 8-fold at 300 °C. The methods share their entropies, whose error can be tenfold too, and isn't in the spread.", "200 °C": {"log10_of_the_rate_per_s": {"ωB97M-V": -15.2, "PBE0-D3(BJ)": -15.8, "r²SCAN-D4": -19.5, "ωB97M(2)": -20.7, "CCSD(T)": -19.8}, "spread_across_methods_in_powers_of_ten": 5.4, "in_ωB97M-V": {"set_by": "the products' parting", "ΔH_kJ_per_mol": 311, "log10_of_the_prefactor_of_exp(−ΔH/RT)_per_s": 19.1}}, "300 °C": {"log10_of_the_rate_per_s": {"ωB97M-V": -9.2, "PBE0-D3(BJ)": -9.6, "r²SCAN-D4": -12.7, "ωB97M(2)": -13.7, "CCSD(T)": -13.0}, "spread_across_methods_in_powers_of_ten": 4.5, "in_ωB97M-V": {"set_by": "the products' parting", "ΔH_kJ_per_mol": 310, "log10_of_the_prefactor_of_exp(−ΔH/RT)_per_s": 19.0}}, "400 °C": {"log10_of_the_rate_per_s": {"ωB97M-V": -5.0, "PBE0-D3(BJ)": -5.3, "r²SCAN-D4": -8.0, "ωB97M(2)": -8.8, "CCSD(T)": -8.2}, "spread_across_methods_in_powers_of_ten": 3.8, "in_ωB97M-V": {"set_by": "the products' parting", "ΔH_kJ_per_mol": 308, "log10_of_the_prefactor_of_exp(−ΔH/RT)_per_s": 19.0}}}, "species": [{"species": "VCl3(OtBu)", "name": "(tert-butoxo)trichlorovanadium", "formula": "C4H9Cl3OV", "spin": "doublet", "⟨S²⟩_in_ωB97M-V": 0.759, "starts_relaxed": {"by the learned potential": 24, "by DFT, until clearly higher": 2}, "in_PBE0-D3(BJ)": {"bonds_to_the_centre": [{"ligand": "Cl", "count": 2, "distances_Å": {"V–Cl": 2.16}, "bond_order": 0.93, "relaxed_force_constant_N_per_m": 241, "ligand's_intrinsic_charge_e": -0.38}, {"ligand": "Cl", "count": 1, "distances_Å": {"V–Cl": 2.144}, "bond_order": 0.98, "relaxed_force_constant_N_per_m": 260, "ligand's_intrinsic_charge_e": -0.35}, {"ligand": "OtBu", "count": 1, "distances_Å": {"V–O": 1.694}, "bond_order": 1.21, "relaxed_force_constant_N_per_m": 464, "ligand's_intrinsic_charge_e": -0.16}], "angles_degrees": {"Cl–V–Cl": [105, 110], "Cl–V–O": [106, 109, 116]}, "centre's_charge_e": {"intrinsic": 1.26, "Bader": 1.97}, "centre's_intrinsic_spin_population": 1.01, "dipole_moment_D": 4.3, "highest_filled_level_eV": -7.38, "orbital_gap_eV": 3.6, "zero_point_energy_kJ_per_mol": 341.6, "entropy_at_298_K_J_per_mol_K": 487, "strongest_harmonic_infrared_bands_[cm⁻¹,km/mol]": [[407, 49], [455, 84], [495, 134], [1007, 558], [1193, 109]], "atoms_Å": "V 0.000 0.000 0.000; Cl 1.405 1.362 -0.916; Cl -0.527 0.908 1.890; Cl -1.747 -0.186 -1.229; C 2.418 -3.158 0.333; C 1.833 -2.048 1.186; C 1.152 -2.589 2.429; C 2.873 -0.998 1.527; O 0.793 -1.446 0.384; H 2.861 -2.750 -0.576; H 1.647 -3.877 0.057; H 3.196 -3.680 0.892; H 0.387 -3.318 2.160; H 0.685 -1.780 2.991; H 1.889 -3.076 3.068; H 3.312 -0.579 0.621; H 2.431 -0.189 2.109; H 3.669 -1.452 2.119"}}, {"species": "VCl3", "name": "vanadium trichloride", "formula": "Cl3V", "spin": "triplet", "⟨S²⟩_in_ωB97M-V": 2.016, "spins_tried": ["singlet", "triplet"], "electronic_energies_of_other_low_spins_over_this_one_kJ_per_mol": {"broken-symmetry singlet (a mixture of spins, with ⟨S²⟩ = 0.93 in ωB97M-V)": {"ωB97M-V": 37.4, "PBE0-D3(BJ)": 37.2, "r²SCAN-D4": 33.5, "ωB97M(2)": 37.1}}, "starts_relaxed": {"by the learned potential": 22, "by DFT, until clearly higher": 10}, "in_PBE0-D3(BJ)": {"bonds_to_the_centre": [{"ligand": "Cl", "count": 1, "distances_Å": {"V–Cl": 2.143}, "bond_order": 0.99, "relaxed_force_constant_N_per_m": 260, "ligand's_intrinsic_charge_e": -0.38}, {"ligand": "Cl", "count": 2, "distances_Å": {"V–Cl": 2.154}, "bond_order": 0.94, "relaxed_force_constant_N_per_m": 244, "ligand's_intrinsic_charge_e": -0.4}], "angles_degrees": {"Cl–V–Cl": [114, 123]}, "centre's_charge_e": {"intrinsic": 1.19, "Bader": 1.69}, "centre's_intrinsic_spin_population": 2.1, "dipole_moment_D": 0.61, "highest_filled_level_eV": -7.94, "orbital_gap_eV": 3.92, "zero_point_energy_kJ_per_mol": 9.8, "entropy_at_298_K_J_per_mol_K": 342, "strongest_harmonic_infrared_bands_[cm⁻¹,km/mol]": [[457, 253], [515, 155]], "atoms_Å": "V 0.000 0.000 0.000; Cl -0.416 1.037 -1.829; Cl -1.446 -0.212 1.583; Cl 1.902 -0.922 0.418"}}, {"species": "OtBu", "name": "tert-butoxyl radical", "formula": "C4H9O", "smiles": "CC(C)(C)[O]", "spin": "doublet", "⟨S²⟩_in_ωB97M-V": 0.754}], "notes_on_the_results": {"doubts": ["ωB97M-V's reaction energy is 41 kJ/mol below CCSD(T)'s 364 (both electronic), so the main value is unsure.", "The DFT code warned of VCl3 in CCSD(T) (reference not lowest), so that method's value is less sure."]}, "run_times": ["search over shapes, conformers and spins, with the learned potential OrbMol-v2, 3 runs (4 to 18 atoms): 16 to 78 s each on 4 vCPUs (AMD EPYC, Intel Xeon).", "PBE0-D3(BJ) relaxations and vibrations, in the DFT code (18 atoms): 1,021 s on 8 vCPUs (AMD EPYC).", "single points in four functionals, with PBE0's charges and bond orders, in the DFT code (18 atoms): 474 s on 8 vCPUs (AMD EPYC).", "PBE0-D3(BJ) relaxations and vibrations, in the DFT code, 2 runs (4 to 14 atoms): 50 to 1,504 s each on 4 vCPUs (AMD EPYC).", "single points in four functionals, with PBE0's charges and bond orders, in the DFT code, 3 runs (4 to 14 atoms): 85 to 135 s each on 4 vCPUs (AMD EPYC).", "CCSD(T) in a triple-zeta basis, and MP2 in a quadruple-zeta one, in the DFT code (18 atoms): 125 s on one H200.", "CCSD(T) in a triple-zeta basis, and MP2 in a quadruple-zeta one, in the DFT code, 2 runs (4 atoms): 138 to 175 s each on 8 vCPUs (AMD EPYC).", "CCSD(T) in a triple-zeta basis, and MP2 in a quadruple-zeta one, in the DFT code (14 atoms): 158 s on 16 vCPUs (AMD EPYC).", "PBE0-D3(BJ) single points of the two unrelaxed fragments, in the DFT code (4 atoms): 26 s on 4 vCPUs (AMD EPYC)."]}